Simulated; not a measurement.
{"formula": "CsGdCdSe3", "space_group": "Cmcm", "property": "relaxed structure and ground state", "method": {"name": "r²SCAN", "program": "dft", "in_general": "The crystal is relaxed with density functional theory in a plane-wave PAW code, using r²SCAN, a meta-GGA functional, with spin. DFT starts from a learned potential's guess (PET-MAD or PET-OMat) where that lies near the starting structure, and from the starting structure too where the guess goes far. A few collinear magnetic orders are tried wherever a moment survives, and the relaxation keeps the starting symmetry unless such an order lowers it. All this is at 0 K, for perfectly ordered crystals, without zero-point energy, spin–orbit coupling, a Hubbard U or long-range dispersion forces."}, "values": {"volume_Å3_per_atom": 32.55, "density_g_per_cm3": 5.44, "formation_energy_eV_per_atom": -1.597, "cohesive_energy_eV_per_atom": 3.82, "band_gap_eV": 2.52, "least_direct_gap_eV": 2.54, "magnetic_order": "antiferromagnetic", "net_spin_moment_μB_per_formula_unit": 0.0, "largest_atomic_spin_moment_μB": 6.99}, "structure": {"cell": {"a": 4.314, "b": 16.11, "c": 11.242}, "sites": [["Cs", "4c", 0, 0.257, 0.25], ["Gd", "4a", 0, 0, 0], ["Cd", "4c", 0, 0.5406, 0.25], ["Se", "4c", 0, 0.941, 0.25], ["Se", "8f", 0, 0.3812, 0.5476]], "relaxed_in": "r²SCAN", "starting_structure": "a measured one from the Crystallography Open Database", "before_relaxation": {"space_group": "Cmcm", "cell": {"a": 4.278, "b": 15.832, "c": 11.155}, "sites": [["Cs", "4c", 0, 0.2577, 0.25], ["Gd", "4a", 0, 0, 0], ["Cd", "4c", 0, 0.5417, 0.25], ["Se", "4c", 0, 0.9404, 0.25], ["Se", "8f", 0, 0.3786, 0.5471]]}}, "measured": ["Measured at 153 K: a = 4.278 Å, b = 15.832 Å and c = 11.155 Å (Mitchell et al., Inorganic Chemistry, 2003; COD 4313792). The relaxed volume is 3.4% larger. In the measured cell, the relaxed fractional coordinates put every atom within 0.05 Å of its measured place."], "notes_on_the_results": {"notes": ["Relaxed CsGdCdSe₃: space group Cmcm, 12 atoms in the primitive cell, 32.55 Å³ per atom, 5.44 g/cm³", "Neighbours: Cs has 8 Se (2 at 3.67, 4 at 3.84 and 2 at 3.90 Å). Gd has 6 Se (4 at 2.93 and 2 at 2.97 Å) [GdSe₆ octahedron, angles 85 to 95°]. Cd has 4 Se (2 at 2.60 and 2 at 2.69 Å) [CdSe₄ tetrahedron, angles 107 to 122°]. Se1 has 2 Cd at 2.69 Å (107° apart), 2 Gd at 2.97 Å and 2 Cs at 3.67 Å. Se2 has 1 Cd at 2.60 Å, 2 Gd at 2.93 Å and 3 Cs (2 at 3.84 and 1 at 3.90 Å). The shortest Gd–Cd distance is 3.60 Å.", "Formation energy: −1.597 eV per atom, from bcc Cs (space group Im-3m), ferromagnetic hcp Gd (space group P6_3/mmc), hcp Cd (space group P6_3/mmc) and trigonal Se (space group P3_121).", "Magnetism: antiferromagnetic, with no net moment. Spins are opposed in all of the Gd–Gd pairs at 4.31 Å and in all at 5.62 Å. The spins form alternating (112) layers, 3.3 Å apart. The pairs that Se bridges at over 140° are Gd–Se–Gd at 5.62 Å (143°), all opposed. The moments within atomic spheres, whose radii are about 0.4 of each atom's shortest bond and so grow with it, are Gd ±6.99 μB.", "This is the lowest state found from nine collinear starts. On the structure relaxed from parallel spins, rougher runs with fewer k-points give the states these energies in meV per Gd, by the share of Gd–Gd pairs that are opposed: this order (all at 4.31 Å, all at 5.62 Å and half at 8.34 Å), −2.3; all at 4.31 Å, half at 5.62 Å and half at 8.34 Å, −1.9; all at 4.31 Å, none at 5.62 Å and half at 8.34 Å, −1.4; none at 4.31 Å, all at 5.62 Å and none at 8.34 Å, −1.0; parallel, 0. With the full k-points, and relaxed only where that promised a gain, this state lies 2.1 meV per Gd below parallel spins. This order promised next to none, so its structure is the one to which the parallel start relaxed. The list leaves out further states, from −1.0 up.", "Band gap (r²SCAN): 2.52 eV, indirect. The least direct gap is 2.54 eV. That is in the zone of the magnetic cell, which is twice as large as the crystal's primitive cell and folds its bands."]}, "run_times": {"this_calculation": ["r²SCAN single point, 13 runs (spin-polarised): from 12 s (12 atoms, 20 k-points, light settings) to 44 s (24 atoms, 10 k-points, light settings) on 4 vCPUs (AMD EPYC), summing to 5.4 min.", "r²SCAN single point, 3 runs (spin-polarised): from 21 s (12 atoms, 120 k-points) to 80 s (24 atoms, 72 k-points) on 16 vCPUs, summing to 2.0 min.", "r²SCAN relaxation (12 atoms, 24 k-points, spin-polarised, 5 steps): 12 s on 16 vCPUs (AMD EPYC).", "r²SCAN single point with band energies, 2 runs (24 atoms, 72 k-points, spin-polarised): 78 s (bands at 40 k-points) and 95 s (bands at 62 k-points) on 16 vCPUs.", "Together these used 1.7 vCPU-hours."]}}